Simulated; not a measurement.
{"formula": "Ta3NbV8", "space_group": "P3m1", "property": "optical response and colour of a metal", "method": {"name": "r²SCAN", "program": "dft", "known_error": "In our tests on 21 metals, its reflectance near 633 nm missed the measured one by 4 percentage points in the median, but by 19 to 28 in copper, TiN and AuAl₂, and in an earlier test by 38 in VN."}, "notes": ["The spectrum is that of independent particles, without local fields or spin–orbit coupling. The free electrons' damping isn't calculated, but taken as 0.1 eV. The transitions between bands are smeared by 0.1 eV, and their lifetimes, which would smooth peaks and dips, are left out.", "A reflectance is a flat surface's at normal incidence, and the colour is that of its mirror reflection in daylight. They and ε are means over polarisations. The film is free-standing and has that mean ε, and the sunlight is AM1.5G. The sphere is far smaller than the wavelength, and a value for a range is a mean over photon energy.", "The lowest plasmon is taken as the first energy at which ε₁ rises through zero with an ε₂ under 2, or under 5 if that zero is sharp. The strongest peak of energy loss can lie far higher. Over 8 eV ε₁ often grazes zero, so the plasmon can be many eV wide, and another zero could have counted. Its energy hasn't been tested against measurement."], "structure": {"cell": {"a": 5.071, "c": 8.056}, "sites": [["Ta", "1a", 0, 0, 0], ["Ta", "1a", 0, 0, 0.3752], ["Ta", "1b", "1/3", "2/3", 0.4984], ["Nb", "1b", "1/3", "2/3", 0.8758], ["V", "1c", "2/3", "1/3", 0.437], ["V", "1c", "2/3", "1/3", 0.9371], ["V", "3d", 0.4971, 0.5029, 0.1877], ["V", "3d", 0.8364, 0.1636, 0.6866]], "relaxed_in": "r²SCAN", "starting_structure": "a calculated one from the Open Quantum Materials Database"}, "values": {"unscreened_plasma_energy_of_free_electrons_eV": 2.57, "least_unscreened_plasma_energy_over_polarisations_eV": 2.31, "polarisation_of_plasmon_and_onset": "across c", "lowest_plasmon_eV": 9.95, "interband_onset_eV": null, "reflectance_percent": {"450 nm": 62, "550 nm": 64, "633 nm": 62, "650 nm": 61}, "permittivity_at_633_nm": {"ε1": 6.0, "ε2": 38}, "interband_ε2": {"0.5 eV": 65, "0.75 eV": 55, "1 eV": 50, "1.25 eV": 42, "1.5 eV": 42, "2 eV": 38, "3 eV": 20, "5 eV": 17}, "colour_CIELAB": {"L*": 84, "a*": -2, "b*": 1, "C*": 3}, "sunlight_absorbed_by_an_opaque_piece_percent": 37, "daylight_through_a_10_nm_film_percent": 10, "width_of_hyperbolic_range_eV": 0.0, "absorption_of_a_small_sphere_in_water_um2_per_um3": {"400 to 700 nm": 9.3, "700 to 1350 nm": 3.0}, "mean_interband_ε2_from_800_to_2500_nm": 49}, "ground_state": {"method": "r²SCAN", "program": "dft", "energy_above_hull_meV_per_atom": 0, "magnetic_order": "none"}, "notes_on_the_results": {"notes": ["The free electrons' plasma energy is 2.57 eV (2.7 across c and 2.3 along c). The plasmon is given for light polarised across c, where the crystal conducts best. That polarisation's ε₁ first rises through zero at 0.61 eV, but with an ε₂ of 54 that is too damped to count as a plasmon. The lowest zero that is sharp, or has little loss, is the plasmon at 9.95 eV.", "Up to 8 eV, the mean ε₂ of the transitions between bands has a local peak of 19 at 4.6 eV. For light polarised across c, the ε₂ of the transitions between bands is already over 1 at 0.3 eV, the lowest energy that is looked at, so no onset is given. A clear window, in which it stays under 1 just above the plasmon, is looked for only where the plasmon lies under 5 eV.", "Between 0.5 and 5 eV, a small sphere of it in water absorbs with its most prominent peak at 4.16 eV, where its cross-section for each volume is 30 μm² per μm³ and ε is −0.91 + 14i. The sphere's plasmon needs ε₁ near −3.5 and a small ε₂.", "From 0.32 eV to 0.60 eV, ε₁ is negative for one polarisation and positive for another, and that is the widest of several such stretches. But to count as hyperbolic it has to be larger in size than ε₂ in both, and no such range is 0.05 eV wide. Within that stretch it comes nearest at 0.45 eV, where ε is −28 + 80i across c and 28 + 77i along c."]}, "run_times": {"this_property": ["r²SCAN single point with independent-particle optics (12 atoms, 450 k-points, 195 bands, k·p interpolation between the k-points): 3.4 min on 4 vCPUs (AMD EPYC)."]}}